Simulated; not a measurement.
{"material": "amorphous As₁₂S₄₈Se₄₀", "family": "infrared chalcogenide glasses", "design": {"base": "S", "second": "As", "second_percent": 12, "third": "Se", "third_percent": 40, "fourth": null, "fourth_percent": 0}, "nominal_atomic_percent": {"As": 12.0, "S": 48.0, "Se": 40.0}, "method": "One cell of this glass, which learned potentials quenched from the melt and DFT then relaxed. One cell's values scatter about the glass's. The melts were cooled under a load, which was chosen to bring six trial glasses near their measured densities. So fast a quench leaves more disorder than a real glass has, and the composition may really crystallise or unmix. VASP then calculated the cells in r²SCAN+rVV10 at one k-point, without spin. A cell counts as relaxed if no force is over 0.15 eV/Å. A learned potential proposes how the ions follow a strain or a field, and directions in which it slides are pinned. That can leave one cell's modulus a fifth too high. The moduli are Voigt's averages, an upper bound. Neighbours are counted within 0.4 Å of the sum of their covalent radii but not across four-membered rings, and their means are over the atoms. The mean bond length averages each kind of bond's median. The formation energy is from the elements' crystals and molecules, whose runs had their own cutoff and k-meshes, with no correction. The electrons' responses are plain r²SCAN's. The spectrum is of independent electrons on a finer mesh, with the empty bands raised by HSE06's shift. Tauc's line is fitted where α is 100,000 to 400,000 per cm. The index is at 1550 nm, from that spectrum alone. The index leaves out the defects' absorption, below the Tauc gap or under 0.25 eV in r²SCAN. A nearly gapless cell's index can be a fifth from the others'.", "check_against_measurements": {"summary": "Against measurements on chalcogenide films and glasses, this method's mean error, and its root-mean-square error in a change, were: density 3% low and 4% (32 cases, and 1 with no value); Young's modulus 14% low and 20% (32 cases); index 7% high and 11% (18 cases); dielectric constant κ 4% high and 24% (8 cases, and 2 with no value); Tauc gap 22% low and 29% (27 cases). Over amorphous materials of all sorts, they were 1% high and 2% for 50 bond lengths, and 1% high and 13% for 53 coordination numbers. Between like materials the Tauc gap did no better than predicting no change. There were too few cases to judge dielectric constant κ. No formation energy or thermal conductivity was compared.", "properties": {"density": {"bar": "met", "least_change_taken_as_resolved": "10%"}, "Young's modulus": {"bar": "missed, with an error in a change of 20%, against a bar of 13% and 44% for predicting no change", "least_change_taken_as_resolved": "22%"}, "refractive index": {"bar": "missed, with an error in a change of 11%, against a bar of 3.5% and 22% for predicting no change", "least_change_taken_as_resolved": "13%"}, "mean bond length": {"bar": "missed, with an error in a change of 2.7% among films, against a bar of 2% and 22% for predicting no change", "least_change_taken_as_resolved": "4%"}, "mean coordination number": {"bar": "missed, with an error in a change of 13% (15% among films), against a bar of 10% and 69% for predicting no change", "least_change_taken_as_resolved": "17%"}}, "failed": {"Tauc gap, between like materials": "an error in a change of 29%, against a bar of 9% and 24% for predicting no change"}}, "atoms_in_the_cell": {"As": 12, "S": 48, "Se": 40}, "density_g_per_cm3": 3.194, "youngs_modulus_gpa": 11.075, "mean_coordination": 2.14, "mean_bond_length_angstrom": 2.25, "formation_energy_ev_per_atom": 0.068, "static_dielectric_constant": 6.699, "refractive_index": 2.398, "tauc_gap_ev": 1.644, "bulk_modulus_gpa": 9.496, "shear_modulus_gpa": 4.242, "electronic_dielectric_constant": 5.767, "hse06_gap_between_levels_at_gamma_ev": 2.002, "failures": [], "structure_from_the_learned_potential": {"cubic_cell_side_angstrom": 14.201, "positions_angstrom": {"As": [[10.644, 8.494, 7.276], [11.563, 4.766, 5.112], [9.597, 13.081, 6.723], [5.139, 2.601, 11.702], [6.854, 11.363, 5.857], [4.065, 9.413, 2.356], [6.969, 5.071, 4.808], [8.607, 9.899, 9.345], [8.271, 7.148, 12.568], [0.711, 6.089, 11.615], [13.464, 7.746, 5.329], [10.389, 9.783, 12.967]], "S": [[9.965, 2.155, 7.187], [12.979, 13.411, 6.242], [8.415, 7.62, 9.682], [4.552, 10.169, 7.812], [6.673, 13.715, 8.346], [9.219, 14.073, 1.825], [2.939, 2.354, 3.634], [8.578, 5.296, 3.233], [6.559, 11.077, 3.631], [1.388, 5.163, 1.99], [8.994, 0.094, 3.821], [6.393, 12.591, 13.543], [12.34, 1.05, 1.738], [5.572, 4.396, 10.345], [11.313, 11.368, 2.103], [0.325, 6.58, 0.947], [14.135, 11.032, 3.919], [0.614, 9.142, 4.021], [6.352, 7.524, 9.585], [4.535, 11.389, 3.428], [2.939, 0.327, 7.797], [3.891, 0.296, 0.826], [7.611, 4.325, 10.251], [6.289, 2.662, 2.28], [8.519, 12.907, 8.754], [5.763, 6.856, 4.1], [6.966, 0.082, 4.245], [3.124, 2.344, 8.015], [2.646, 6.032, 3.297], [6.879, 1.461, 8.883], [1.888, 3.092, 13.374], [9.284, 7.631, 5.658], [0.132, 1.534, 1.644], [12.609, 9.948, 13.435], [5.418, 9.65, 0.545], [5.338, 3.805, 13.579], [10.61, 0.713, 13.042], [2.191, 10.193, 1.276], [10.464, 7.525, 13.093], [11.904, 6.69, 7.869], [0.501, 11.503, 10.066], [5.77, 8.608, 11.193], [12.009, 9.418, 5.743], [13.142, 2.246, 10.885], [3.185, 10.486, 12.156], [9.087, 11.093, 5.723], [6.435, 2.094, 4.174], [1.372, 8.887, 7.834]], "Se": [[6.66, 10.605, 10.691], [8.146, 6.009, 6.685], [1.092, 3.295, 7.972], [10.61, 10.371, 10.604], [2.693, 6.559, 10.303], [2.891, 9.638, 6.423], [11.645, 12.497, 7.814], [4.73, 6.117, 2.235], [13.959, 0.611, 9.734], [10.964, 2.357, 10.523], [12.36, 6.468, 3.585], [13.473, 7.904, 10.887], [0.458, 12.09, 5.895], [1.557, 7.4, 13.468], [9.317, 11.878, 1.371], [7.373, 6.609, 0.554], [12.642, 11.836, 0.402], [3.767, 5.389, 13.526], [0.72, 4.178, 5.813], [9.994, 3.674, 3.615], [3.872, 13.959, 5.866], [13.542, 12.929, 11.208], [6.065, 13.758, 1.079], [2.287, 0.364, 4.222], [8.409, 1.373, 12.999], [10.882, 3.629, 8.533], [2.737, 11.715, 14.017], [13.195, 2.972, 4.801], [7.342, 8.831, 1.233], [7.781, 2.519, 7.131], [11.68, 6.659, 10.065], [3.998, 2.388, 1.558], [2.653, 11.846, 10.553], [7.402, 13.888, 11.881], [2.683, 2.615, 11.409], [6.31, 9.241, 6.856], [8.626, 4.789, 12.174], [0.91, 0.955, 13.866], [1.708, 6.724, 8.175], [11.408, 2.283, 0.127]]}}, "structure_relaxed_by_dft": {"cubic_cell_side_angstrom": 14.276, "positions_angstrom": {"As": [[10.652, 8.689, 7.344], [11.46, 5.011, 5.05], [9.442, 13.099, 6.79], [5.527, 2.605, 11.456], [6.795, 11.472, 5.604], [3.982, 9.482, 2.383], [6.764, 5.28, 5.184], [8.792, 10.072, 10.134], [8.676, 7.071, 12.777], [0.684, 6.306, 11.581], [13.356, 7.868, 5.261], [10.636, 9.532, 13.68]], "S": [[10.331, 2.152, 7.188], [12.814, 13.387, 6.585], [8.633, 7.78, 9.772], [4.615, 10.293, 7.82], [6.501, 14.064, 8.068], [9.198, 0.087, 1.781], [2.626, 2.202, 3.59], [8.235, 5.516, 3.466], [6.607, 11.177, 3.346], [1.47, 5.155, 1.855], [8.888, 0.396, 3.779], [6.625, 12.601, 13.984], [12.281, 0.946, 1.711], [6.026, 4.551, 10.372], [11.365, 11.727, 2.371], [0.538, 6.731, 0.892], [14.165, 11.182, 4.096], [0.536, 9.28, 4.094], [6.589, 7.718, 9.557], [4.627, 11.588, 3.045], [2.758, 0.214, 7.535], [3.955, 0.047, 0.898], [8.069, 4.463, 10.248], [5.815, 2.685, 2.295], [7.991, 12.725, 8.531], [5.544, 7.078, 4.399], [6.894, 0.24, 4.248], [2.983, 2.25, 7.601], [2.545, 5.853, 3.408], [7.138, 1.6, 8.717], [2.538, 3.819, 12.967], [9.3, 7.705, 5.773], [14.076, 1.843, 1.844], [12.821, 9.765, 14.229], [5.336, 9.384, 0.544], [5.636, 3.455, 13.528], [10.842, 0.367, 12.79], [2.115, 10.167, 1.246], [10.821, 7.283, 13.584], [11.945, 6.895, 7.968], [0.58, 11.571, 10.13], [5.994, 8.182, 11.438], [11.926, 9.556, 5.692], [13.558, 2.31, 10.848], [3.223, 10.398, 12.15], [9.036, 11.246, 5.506], [6.091, 2.144, 4.198], [1.356, 8.986, 7.828]], "Se": [[6.835, 10.259, 11.616], [8.082, 6.252, 6.947], [0.986, 3.206, 7.77], [10.8, 10.378, 11.374], [2.689, 6.727, 10.245], [2.879, 9.79, 6.472], [11.376, 12.416, 8.032], [4.695, 6.133, 2.62], [14.184, 0.582, 9.713], [11.379, 2.562, 10.525], [12.301, 6.624, 3.454], [13.573, 8.171, 10.948], [0.227, 12.113, 6.177], [1.74, 7.457, 13.442], [9.431, 12.165, 1.42], [7.399, 6.393, 0.432], [12.826, 11.848, 0.713], [4.208, 5.184, 13.407], [0.521, 4.139, 5.637], [9.717, 3.931, 3.712], [3.515, 13.757, 5.59], [13.742, 13.052, 11.263], [6.29, 0.082, 0.921], [1.842, 0.262, 4.11], [8.65, 0.945, 12.45], [11.227, 3.715, 8.48], [2.681, 11.617, 14.003], [12.935, 3.083, 4.7], [7.217, 8.554, 1.343], [8.187, 2.603, 7.027], [11.771, 6.891, 10.167], [3.455, 2.087, 1.417], [2.751, 11.838, 10.603], [7.372, 13.388, 11.96], [3.13, 2.944, 11.032], [6.335, 9.414, 6.774], [9.009, 4.732, 12.232], [1.172, 0.882, 0.38], [1.685, 6.81, 8.144], [11.477, 1.972, 14.096]]}}, "run_times": ["melt and quench on a learned NEP in LAMMPS, and an anneal on PET-MAD-S 1.6, 6 runs (100 atoms): 1,093 to 1,152 s each on 4 vCPUs (AMD EPYC).", "r²SCAN+rVV10 relaxation in VASP, 6 runs (100 atoms): 1,125 to 2,802 s each on 16 vCPUs (AMD EPYC).", "r²SCAN response to a field in VASP, 3 runs (100 atoms): 1,709 to 2,808 s each on 16 vCPUs (AMD EPYC, Intel Xeon).", "r²SCAN+rVV10 force constants in VASP, 3 runs (100 atoms): 489 to 951 s each on 16 vCPUs (AMD EPYC).", "r²SCAN+rVV10 elastic constants in VASP, 5 runs (100 atoms): 700 to 2,187 s each on 16 vCPUs (AMD EPYC).", "HSE06 levels in VASP, 4 runs (100 atoms): 150 to 270 s each on 16 vCPUs (AMD EPYC).", "r²SCAN optical spectrum in VASP, 4 runs (100 atoms): 435 to 982 s each on 16 vCPUs (AMD EPYC).", "r²SCAN response to a field in VASP, with no result: 154 s on 16 vCPUs (AMD EPYC).", "r²SCAN+rVV10 elastic constants in VASP, with no result: 442 s on 16 vCPUs (AMD EPYC)."]}